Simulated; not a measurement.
{"formula": "Cu2MnSiSe4", "space_group": "Pmn2_1", "property": "spontaneous polarisation and its reversal", "method": {"name": "r²SCAN, by the Berry phase along a path from a relaxed non-polar structure, at 0 K", "program": "The DFT code, with our own scripts for that structure, the path, the branch and the barrier", "known_error": "No measurement tests this route's polarisation, but those of 22 ferroelectric phases were typically 28% from the measured ones in our tests."}, "notes": ["The polarisation by this route is the change from the reference, a non-polar structure halfway to the reversed crystal, on the one branch that the Berry phase follows over 11 points of a path from there to the crystal, which are interpolated and not relaxed. It is the charge that this route carries, and one that moves other atoms, or turns whole molecules, can give another size or the opposite sign.", "The reference was relaxed with its symmetry held, and is given with its own axes, origin and order of sites.", "The shifts of the crystal's sites run from the reference to the crystal, and are measured from the mean of the Se atoms.", "The reference is the top of the path. Another route could be easier.", "The ideal field comes from the path's steepest slope of the energy against the polarisation, with the whole crystal turning over at once. Real crystals switch at far lower fields, by moving the walls between domains, if they don't break down first.", "Of six far references that were found, DFT was given only the two that a learned potential, PET-OMat, chose after relaxing each itself. No value here is the potential's.", "Beside a near reference, a far one is taken for the top of the polar well only where a firm path with a low barrier leads to it.", "The remaining notes are on the crystal's structure and ground state.", "r²SCAN can choose the wrong magnetic order, or give one to a crystal that really has none."], "caution": "Some of these results are doubtful; see the notes after them.", "structure": {"cell": {"a": 7.906, "b": 6.755, "c": 6.498}, "sites": [["Cu", "4b", 0.2521, 0.1765, 0], ["Mn", "2a", 0, 0.6544, 0.0099], ["Si", "2a", 0, 0.3257, 0.5094], ["Se", "2a", 0, 0.3085, 0.1552], ["Se", "2a", 0, 0.6488, 0.6181], ["Se", "4b", 0.2343, 0.161, 0.6314]], "relaxed_in": "r²SCAN", "starting_structure": "a calculated one from the Materials Project"}, "values": {"spontaneous_polarisation_μC_per_cm2": null, "switching_barrier_upper_bound_meV_per_atom": 191, "polar_well_depth_upper_bound_meV_per_atom": 191, "ideal_switching_field_upper_bound_MV_per_cm": 61.8, "polarisation_by_this_route_μC_per_cm2": 60.3, "its_components_along_the_axes_μC_per_cm2": {"c": -60.3}, "quanta_between_branches_μC_per_cm2": {"c": 30.0}, "shifts_along_the_polarisation_Å": {"Cu": 0.87, "Mn": 0.81, "Si": 0.81, "Se1": -0.14, "Se2": 0.1, "Se3": 0.02}, "reference_band_gap_eV": 0.29, "reference_energy_above_the_crystal_meV_per_atom": 191, "reference_structure": {"space_group": "P2/c", "cell": {"a": 6.051, "b": 6.95, "c": 10.044, "beta": 126.14}, "sites": [["Cu", "4g", 0.1252, 0.174, 0.0073], ["Mn", "2e", 0, 0.343, 0.25], ["Si", "2f", 0.5, 0.6667, 0.25], ["Se", "2e", 0, 0.6932, 0.25], ["Se", "2f", 0.5, 0.3413, 0.25], ["Se", "4g", 0.2957, 0.1521, 0.5173]]}}, "ground_state": {"method": "r²SCAN", "program": "dft", "energy_above_hull_meV_per_atom": 3, "magnetic_order": "antiferromagnetic"}, "notes_on_the_results": {"notes": ["The polarisation is given as this route's and not as the crystal's, since the route breaks covalent bonds of Se and Si, and so doesn't show that a field could reverse the crystal.", "The path has a gap at every point that was calculated.", "The search went on to far references, which take a large shear, or a shift of over 1.2 Å for some atom or 0.56 Å as a root mean square. Their paths' values are printed only for comparison, since a real crystal may well not switch by so long a route.", "A far one, in space group P2/c, lies 143 meV per atom above the crystal. Its unrelaxed path's barrier is 368 meV per atom, and it carries 30.3 μC/cm².", "A far one, in space group Pmna, lies 214 meV per atom above the crystal. It gives no polarisation, since it came out with no gap, or one under 0.15 eV, which in a magnet may be a failing of the calculation.", "The remaining notes are on the crystal's structure and ground state.", "Without a U, the gap in r²SCAN of a compound with moments on an open d shell can be several times too narrow."]}, "run_times": {"this_property": ["r²SCAN relaxation, 6 runs (32 atoms, spin-polarised): from 17 s (18 k-points, 2 steps) to 2.5 min (60 k-points, 6 steps) on 16 vCPUs (AMD EPYC), summing to 7.5 min.", "r²SCAN single point, 3 runs (32 atoms, spin-polarised): from 25 s (60 k-points) to 88 s (144 k-points) on 16 vCPUs, summing to 3.2 min.", "r²SCAN single point with band energies, 6 runs (32 atoms, spin-polarised): from 41 s (54 k-points, bands at 11 k-points) to 2.2 min (54 k-points, bands at 97 k-points) on 16 vCPUs (AMD EPYC), summing to 7.2 min.", "r²SCAN single point with Berry-phase polarisation, 23 runs (32 atoms, 36 k-points, spin-polarised): 5.3 to 10 min each on 16 vCPUs, summing to 2.9 h.", "The learned potential PET-OMat, screening of polarisation-switching paths (32 atoms, 6 paths): 62 s on 4 vCPUs (AMD EPYC).", "Together these used 51 vCPU-hours."]}}